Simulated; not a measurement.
{"title": "The residual resistivity of Ru (hcp) with Sn on sites of Ru, 3.1 for each 100 of all its sites", "composition, at.%": {"Ru": 96.9, "Sn": 3.1}, "the perfect crystal": "Ru (hcp), P6_3/mmc (194)", "series": ["The residual resistivity of Ru (hcp) with Sn on sites of Ru", "The residual resistivity of Ru (hcp) with defects, about 3 for each 100 of all the crystal's sites", "The residual resistivity of metals with Sn on sites of the host, about 3 for each 100 of all the crystal's sites"], "method": "The Kubo–Greenwood formula, summed by our own script on the levels and velocities of plane-wave PAW DFT in VASP 6.6.1, in r²SCAN, PBEsol and LDA, all on structures that PBEsol relaxed at 400 eV on 2×2×2 k-points. Each method has one self-consistent run on each cell, on 8 other inequivalent k-points, at 400 eV, with a Gaussian smearing of 0.1 eV and the PBE PAW datasets Ru and Sn. The runs have no spin, and no moments were tried. A periodic cell conducts perfectly by itself, so each one's conductivity, as a mean over directions, was summed with an added scattering rate η of 0.1 to 0.5 eV (a Lorentzian's half width), and fitted to 1/(ρ + aη) + cη. The result is the cells' mean ρ, and the extrapolation is our own. The atoms are at rest, so it leaves out phonons, as well as grain boundaries, surfaces, spin–orbit coupling and localisation beyond the cell.", "structures found by": "Three supercells of different shapes each had 192 Ru sites. In each, 6 random Ru atoms were replaced by Sn. Each cell was shaken and relaxed on the learned potential PET-MAD, and PBEsol then relaxed its atoms and its cell. The disorder is frozen in, and wasn't annealed. We didn't calculate whether the crystal would hold so much, or would hold it in this form, so a real film may instead have other defects, clusters or a second phase.", "our tests": "We compared about 680 of our results with about 3 defects for each 100 sites, in PBEsol, with the dilute limit by another method and program, which they needn't match exactly. In hosts with ample carriers, about 530 defects with no spin gave a median of 0.99 times that limit, with four fifths between 0.78 and 1.22 times, and all between 0.3 and 2.5. Another 70 weak scatterers, whose limit is under 5 µΩ·cm, gave 0.8 to 2.3 times, and 34 that were run with spin 0.2 to 1.9. In semimetals and other hosts with few carriers, 46 gave 0.1 to 3.3 times. That leaves out the cases that we call unresolved and ten whose guests lay in another place, and no larger amount was compared. The functionals share these errors, so their spread is no bound on them.", "lab check": "This method narrowly passed its lab check on crystals. r²SCAN (or PBEsol, for three with moments) was off by a factor of 1.32 on average, where our limit for passing is 1.35, against the measured residual resistivities of 21 crystals with 2 to 26% of vacancies or solutes. It gave 0.6 to 1.3 times the measured value, but 3.5 times for one nitride whose perfect crystal is unstable. It put in the right order all ten pairs that differ only in amount, and whose measured values differ by over 20%. None had interstitials or exchanged atoms, and none was of NiAl, TiN, Ru, Mo, Rh or Ir.", "results": {"r²SCAN": {"the residual resistivity, in µΩ·cm": 24.4, "the same from each cell alone, µΩ·cm": [23.8, 23.8, 25.5], "the same from η of 0.2 to 0.6 eV, µΩ·cm": 25.3, "the same for the perfect crystal, which should give zero, µΩ·cm": 0.3, "states at the Fermi level, per eV and atom": 0.77, "the perfect crystal's states there": 0.83}, "PBEsol": {"the residual resistivity, in µΩ·cm": 24.7, "the same from each cell alone, µΩ·cm": [24.5, 23.9, 25.6], "the same from η of 0.2 to 0.6 eV, µΩ·cm": 25.6, "the same for the perfect crystal, which should give zero, µΩ·cm": 0.3, "states at the Fermi level, per eV and atom": 0.8, "the perfect crystal's states there": 0.85}, "LDA": {"the residual resistivity, in µΩ·cm": 24.1, "the same from each cell alone, µΩ·cm": [23.7, 23.5, 25.3], "the same from η of 0.2 to 0.6 eV, µΩ·cm": 25.1, "the same for the perfect crystal, which should give zero, µΩ·cm": 0.3, "states at the Fermi level, per eV and atom": 0.8, "the perfect crystal's states there": 0.86}}, "the methods' range, as % of their mean": 2, "the resistivity over the number of defects for each 100 of all the sites, µΩ·cm": {"r²SCAN": 7.8, "PBEsol": 7.9, "LDA": 7.7}, "each element's rough share of the states at the Fermi level within the atoms' spheres, in r²SCAN, %": {"Ru": 99, "Sn": 1}, "the relaxed cells, in PBEsol": {"density, g/cm³": 12.6, "the perfect crystal's density, g/cm³": 12.7, "swelling over the perfect crystal with as many sites, % by volume (unsure by 0.5 points or more)": 1.4, "the largest principal strain of any cell against the perfect crystal, at equal volumes, % (unsure by up to 2 points)": 0.3, "rms move of the atoms from their sites, Å": 0.05, "shortest and typical distance from an atom of the first element to the nearest of the second, Å": {"Sn–Sn": [2.81, 3.75], "Sn–Ru": [2.62, 2.7], "Ru–Ru": [2.52, 2.6]}}, "the first cell": {"vectors, Å": [[5.392, -9.342, -8.54], [10.78, 0.003, 8.534], [-5.391, -9.335, 8.532]], "atoms, Å": [["Ru", 1.35, -14.78, 1.06], ["Ru", 2.7, -15.56, 3.17], ["Ru", 0.01, -12.45, 1.05], ["Ru", 1.35, -13.23, 3.19], ["Ru", 0.01, -12.44, 5.3], ["Ru", 1.34, -13.23, 7.44], ["Ru", -1.34, -10.12, 5.32], ["Ru", -0.01, -10.89, 7.46], ["Ru", -2.71, -7.77, 5.34], ["Ru", -1.35, -8.55, 7.45], ["Ru", 2.71, -17.11, 1.03], ["Ru", 4.03, -17.83, 3.18], ["Ru", 4.04, -14.78, 5.31], ["Ru", 5.39, -15.56, 7.45], ["Ru", 2.69, -12.45, 1.07], ["Ru", 4.04, -13.23, 3.19], ["Ru", 2.7, -12.45, 5.34], ["Ru", 4.05, -13.23, 7.45], ["Ru", 1.37, -10.18, 1.07], ["Ru", 2.7, -10.9, 3.2], ["Ru", 1.35, -10.13, 5.34], ["Ru", 2.71, -10.89, 7.44], ["Ru", 1.37, -10.09, 9.51], ["Ru", 2.77, -10.86, 11.65], ["Ru", 1.37, -8.58, 3.28], ["Ru", -0.01, -7.78, 5.33], ["Ru", 1.35, -8.54, 7.45], ["Ru", 0.0, -7.77, 9.58], ["Ru", 1.37, -8.49, 11.72], ["Ru", -1.36, -5.43, 5.35], ["Ru", 0.0, -6.22, 7.48], ["Ru", 4.04, -14.79, 1.06], ["Ru", 5.39, -15.55, 3.2], ["Ru", 2.69, -12.45, -3.21], ["Ru", 4.04, -13.23, -1.05], ["Ru", 6.74, -14.77, 5.33], ["Ru", 8.09, -15.55, 7.45], ["Ru", 5.39, -12.47, 1.09], ["Ru", 6.74, -13.23, 3.19], ["Ru", 5.39, -12.45, 5.33], ["Ru", 6.74, -13.23, 7.47], ["Ru", 5.4, -12.44, 9.57], ["Ru", 6.75, -13.23, 11.72], ["Ru", 3.98, -10.11, -3.2], ["Ru", 5.35, -10.94, -1.01], ["Ru", 4.04, -10.11, 1.08], ["Ru", 5.38, -10.9, 3.22], ["Ru", 4.05, -10.12, 5.32], ["Ru", 5.39, -10.89, 7.47], ["Ru", 4.05, -10.1, 9.57], ["Ru", 5.38, -10.87, 11.71], ["Ru", 2.71, -7.78, -3.24], ["Ru", 3.98, -8.57, -1.08], ["Ru", 2.75, -7.79, 1.09], ["Ru", 4.03, -8.58, 3.23], ["Ru", 2.7, -7.79, 5.36], ["Ru", 4.04, -8.56, 7.47], ["Ru", 2.69, -7.77, 9.59], ["Ru", 4.04, -8.54, 11.72], ["Ru", 8.09, -17.11, 5.33], ["Ru", 9.44, -17.89, 7.47], ["Ru", 1.39, -5.43, 1.13], ["Ru", 2.7, -6.23, 3.22], ["Ru", 1.35, -5.45, 5.36], ["Ru", 2.69, -6.23, 7.48], ["Ru", 6.74, -14.79, 1.07], ["Ru", 8.08, -15.57, 3.2], ["Ru", -0.04, -3.12, 1.13], ["Ru", 1.35, -3.89, 3.19], ["Ru", 5.35, -12.53, -3.2], ["Ru", 6.73, -13.22, -1.06], ["Ru", 9.43, -14.78, 9.59], ["Ru", 0.0, -15.55, 3.16], ["Ru", 8.09, -12.45, 5.33], ["Ru", 9.43, -13.22, 7.45], ["Ru", 8.09, -12.44, 9.59], ["Ru", -1.34, -13.23, 3.17], ["Ru", 6.74, -10.16, 1.15], ["Ru", 8.1, -10.9, 3.22], ["Ru", 6.73, -10.12, 5.33], ["Ru", 8.08, -10.9, 7.45], ["Ru", 6.75, -10.11, 9.6], ["Ru", 8.09, -10.88, 11.71], ["Ru", 6.73, -10.11, 13.86], ["Ru", -2.68, -10.83, 7.44], ["Ru", 5.35, -7.74, -3.27], ["Ru", 5.34, -7.77, 1.16], ["Ru", 6.74, -8.57, 3.19], ["Ru", 5.39, -7.78, 5.34], ["Ru", 6.73, -8.56, 7.45], ["Ru", 5.4, -7.78, 9.6], ["Ru", 6.74, -8.55, 11.73], ["Ru", 5.38, -7.78, 13.86], ["Ru", -4.05, -8.55, 7.47], ["Ru", 4.05, -5.46, -3.24], ["Ru", 5.36, -6.16, -1.08], ["Ru", 4.03, -5.45, 1.07], ["Ru", 5.39, -6.22, 3.22], ["Ru", 4.04, -5.45, 5.35], ["Ru", 5.38, -6.24, 7.49], ["Ru", 4.04, -5.45, 9.61], ["Ru", 5.39, -6.22, 11.75], ["Ru", 9.43, -14.77, 5.33], ["Ru", 10.78, -15.55, 7.45], ["Ru", -2.68, -12.43, 5.25], ["Ru", 4.1, -3.91, -1.11], ["Ru", 2.72, -3.12, 1.12], ["Ru", 4.02, -3.94, 3.21], ["Ru", 2.73, -3.2, 5.34], ["Ru", 4.02, -3.9, 7.51], ["Ru", 8.09, -12.47, 1.09], ["Ru", 9.43, -13.23, 3.21], ["Ru", 1.34, -0.77, 1.06], ["Ru", 2.69, -1.57, 3.13], ["Ru", 8.13, -10.94, -0.99], ["Ru", -0.01, -17.11, 1.04], ["Ru", 6.75, -8.53, -5.42], ["Ru", 10.78, -12.45, 5.34], ["Ru", 1.34, -13.23, -1.07], ["Ru", 9.44, -10.11, 1.08], ["Ru", 10.78, -10.89, 3.2], ["Ru", 9.43, -10.13, 5.32], ["Ru", 10.77, -10.9, 7.46], ["Ru", 9.41, -10.17, 9.58], ["Ru", 0.0, -10.89, 3.2], ["Ru", 8.12, -7.73, -3.25], ["Ru", 9.49, -8.56, -1.05], ["Ru", 8.14, -7.75, 1.16], ["Ru", 9.45, -8.58, 3.22], ["Ru", 8.08, -7.79, 5.31], ["Ru", 9.4, -8.57, 7.39], ["Ru", 8.02, -7.77, 9.6], ["Ru", -1.38, -8.57, 3.26], ["Ru", 1.35, -14.79, 5.31], ["Ru", 8.12, -6.14, -1.07], ["Ru", 6.75, -5.47, 1.05], ["Ru", 8.08, -6.21, 3.22], ["Ru", 6.72, -5.51, 5.34], ["Ru", 8.08, -6.23, 7.47], ["Ru", 6.73, -5.46, 9.63], ["Ru", 8.08, -6.22, 11.74], ["Ru", 12.13, -14.78, 5.33], ["Ru", 2.7, -15.56, -1.09], ["Ru", 5.39, -3.14, 0.98], ["Ru", 6.75, -3.97, 3.12], ["Ru", 5.32, -3.14, 5.42], ["Ru", 6.72, -3.92, 7.56], ["Ru", 10.76, -12.45, 1.09], ["Ru", 12.12, -13.23, 3.21], ["Ru", -1.36, -10.09, 9.52], ["Ru", 9.47, -10.08, -3.14], ["Ru", 10.78, -10.89, -1.06], ["Ru", 12.13, -10.14, 5.32], ["Ru", 2.69, -10.9, -1.07], ["Ru", 10.79, -7.79, 1.08], ["Ru", 12.13, -8.56, 3.2], ["Ru", 10.78, -7.78, 5.34], ["Ru", 1.38, -8.57, -1.15], ["Ru", 9.44, -5.45, 1.05], ["Ru", 10.78, -6.24, 3.17], ["Ru", 9.45, -5.5, 5.31], ["Ru", 10.73, -6.24, 7.41], ["Ru", 9.38, -5.4, 9.62], ["Ru", -0.01, -6.2, 3.29], ["Ru", 2.7, -12.45, 9.59], ["Ru", 9.46, -3.9, 3.11], ["Ru", 9.38, -3.92, 7.51], ["Ru", 8.08, -3.11, 9.6], ["Ru", -1.37, -3.9, 3.22], ["Ru", 6.72, -0.69, 5.42], ["Ru", 8.1, -1.52, 7.54], ["Ru", 12.12, -10.11, 1.08], ["Ru", 13.46, -10.89, 3.19], ["Ru", 5.4, -17.12, 5.32], ["Ru", 12.12, -8.53, -1.05], ["Ru", 13.48, -7.77, 1.06], ["Ru", 4.04, -8.56, -5.35], ["Ru", 6.74, -14.78, 9.58], ["Ru", 13.48, -6.23, 3.18], ["Ru", 12.12, -5.47, 5.24], ["Ru", 2.74, -6.28, -1.08], ["Ru", 10.81, -3.07, 5.25], ["Ru", 4.08, -10.05, 13.85], ["Ru", 10.75, -1.49, 7.46], ["Ru", 14.81, -10.09, 1.06], ["Ru", 5.35, -10.9, -5.42], ["Sn", 0.0, -7.79, 1.08], ["Sn", 6.74, -8.49, -0.98], ["Sn", 6.73, -10.19, -3.26], ["Sn", 5.41, -1.56, 3.19], ["Sn", 8.07, -3.1, 5.32], ["Sn", 1.35, -3.89, -1.08]]}, "run_times": ["relaxations with the learned potential PET-MAD, and not DFT, 4 runs (192 atoms): 29 to 36 s each on 4 vCPUs (AMD EPYC).", "PBEsol relaxation, in VASP, 4 runs (192 atoms): 1,174 to 1,577 s each on 32 vCPUs (AMD EPYC, Intel Xeon).", "r²SCAN single point with optical matrix elements, in VASP, 6 runs (192 atoms): 1,785 to 3,545 s each on 32 vCPUs (AMD EPYC, Intel Xeon).", "PBEsol single point with optical matrix elements, in VASP, 6 runs (192 atoms): 1,512 to 2,406 s each on 32 vCPUs (AMD EPYC, Intel Xeon).", "LDA single point with optical matrix elements, in VASP, 6 runs (192 atoms): 1,413 to 3,692 s each on 32 vCPUs (AMD EPYC)."]}